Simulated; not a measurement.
{"formula": "LaMg2TaN4", "space_group": "Pmn2_1", "property": "lattice thermal conductivity", "of": {"temperature_K": 300}, "method": {"name": "the phonons' Boltzmann equation with three-phonon, four-phonon and isotope scattering, and wave-like tunnelling between branches, on forces from r²SCAN", "program": "The DFT code, phono3py 4.13 and FourPhonon 1.3, with our own scripts for the force constants", "known_error": "In our test of r²SCAN near 300 K on 44 crystals that are bonded in three dimensions, it lay typically 13% above single crystals' measured values and 50% above polycrystals', and one in ten was off by a factor of 2."}, "notes": ["The crystal is taken as perfectly ordered, and any mixing of its elements on one kind of site, as in a solid solution, would usually lower the conductivity, and greatly if their masses differ widely.", "The conductivity is a mean over directions, for the perfect lattice as it is at 0 K, whether or not that survives to this temperature.", "The force constants were fitted to the forces in 86 randomly displaced supercells, with Born charges found by perturbation theory with r²SCAN.", "The strongest bonds set the cubic forces' share, which says little of a loosely held atom.", "The carriers' medians are weighted by the heat that each mode carries, and that of the free path needn't be the product of the other two. These medians follow whichever modes still carry the heat, so more scattering can raise them.", "The carriers' speed along a direction is only its part that way, and the figures that name no direction are of the mean.", "Branches are counted from the lowest at each wavevector.", "The phonons' mesh has 441 wavevectors, and a listed mode's share of the heat is that of all its equivalent wavevectors together. The modes nearest Γ also stand for the longer waves that the mesh misses, so their shares, and those of the lowest frequencies, depend on the mesh.", "Tunnelling between branches is in the conductivity, and is left out of the shares of the heat and of the medians.", "An element's sites are numbered in the order in which the structure lists them.", "Wavevectors q are in the reciprocal axes of the conventional cell.", "The values leave out spin–orbit coupling.", "The remaining notes are on the crystal's structure and ground state.", "The gap in r²SCAN is typically 20 to 30% too narrow, by our tests."], "values": {"conductivity_W_per_m_K": 8.8, "conductivity_by_axis_W_per_m_K": {"a": 13, "b": 5.6, "c": 8.3}, "isotopically_pure_conductivity_W_per_m_K": 8.9, "conductivity_in_100_nm_grains_W_per_m_K": 4.5, "conductivity_by_axis_within_one_100_nm_grain_W_per_m_K": {"a": 6.4, "b": 2.7, "c": 4.4}, "frequency_below_which_heat_is_carried_in_100_nm_grains_cm-1": {"50%": 71, "90%": 254}, "percent_of_heat_by_the_lowest_three_branches_in_100_nm_grains": 57, "lattice_thermal_diffusivity_mm2_per_s": 4.2, "isochoric_heat_capacity_MJ_per_m3_K": 2.09, "heat_carriers": {"median_free_path_nm": 120, "median_speed_km_per_s": 2.8, "median_lifetime_ps": 32, "percent_of_heat_capacity_that_carries_half_the_heat": 0.58}, "heat_carriers_along_the_best_direction": {"median_speed_km_per_s": 2.6, "median_lifetime_ps": 27, "percent_of_heat_capacity_that_carries_half_the_heat": 0.32}, "heat_carriers_along_the_worst_direction": {"median_speed_km_per_s": 1.9, "median_lifetime_ps": 34, "percent_of_heat_capacity_that_carries_half_the_heat": 0.2}, "frequency_below_which_heat_is_carried_cm-1": {"50%": 48, "90%": 160}, "percent_of_heat_by_frequency_cm-1": {"0 to 50": 54, "50 to 100": 27, "100 to 150": 8, "150 to 200": 2, "200 to 250": 4, "250 to 300": 2, "over 300": 3}, "percent_of_heat_by_branch": {"1": 21, "2": 33, "3": 22, "4": 2, "5": 5, "6": 2, "7 to 48": 14}, "modes_that_carry_the_most_heat": [{"branch": 2, "at": "q = (1/7, 0, 0)", "equivalent_wavevectors": 2, "frequency_cm-1": 23, "speed_km_per_s": 3.5, "lifetime_ps": 260, "percent_of_heat": 4.7}, {"branch": 3, "at": "q = (1/7, 0, 0)", "equivalent_wavevectors": 2, "frequency_cm-1": 37, "speed_km_per_s": 5.6, "lifetime_ps": 89, "percent_of_heat": 4.1}, {"branch": 2, "at": "q = (0, 0, 1/9)", "equivalent_wavevectors": 2, "frequency_cm-1": 22, "speed_km_per_s": 3.1, "lifetime_ps": 220, "percent_of_heat": 3.3}, {"branch": 2, "at": "q = (1/7, 1/7, 0)", "equivalent_wavevectors": 4, "frequency_cm-1": 32, "speed_km_per_s": 3.0, "lifetime_ps": 110, "percent_of_heat": 2.9}, {"branch": 3, "at": "q = (1/7, 0, 1/9)", "equivalent_wavevectors": 4, "frequency_cm-1": 54, "speed_km_per_s": 5.6, "lifetime_ps": 34, "percent_of_heat": 2.9}, {"branch": 3, "at": "q = (1/7, 1/7, 1/9)", "equivalent_wavevectors": 8, "frequency_cm-1": 66, "speed_km_per_s": 4.8, "lifetime_ps": 22, "percent_of_heat": 2.6}, {"branch": 3, "at": "q = (0, 0, 1/9)", "equivalent_wavevectors": 2, "frequency_cm-1": 38, "speed_km_per_s": 5.5, "lifetime_ps": 55, "percent_of_heat": 2.6}, {"branch": 2, "at": "q = (0, 1/7, 1/9)", "equivalent_wavevectors": 4, "frequency_cm-1": 33, "speed_km_per_s": 3.0, "lifetime_ps": 92, "percent_of_heat": 2.5}], "heat_capacity_weighted_anharmonic_linewidth_percent_of_frequency": 1.2, "cubic_forces_at_classical_thermal_displacements_percent_of_harmonic": 15, "four_phonon_percent_of_heat_carrying_phonons_scattering": 3, "tunnelling_percent_of_conductivity": 2}, "structure": {"cell": {"a": 7.399, "b": 5.925, "c": 5.478}, "sites": [["La", "2a", 0, 0.1785, 0], ["Mg", "4b", 0.2493, 0.3316, 0.4849], ["Ta", "2a", 0, 0.8061, 0.4801], ["N", "2a", 0, 0.1348, 0.5342], ["N", "2a", 0, 0.7853, 0.1264], ["N", "4b", 0.2159, 0.6612, 0.6066]], "relaxed_in": "r²SCAN", "starting_structure": "a calculated one from the Alexandria database"}, "ground_state": {"method": "r²SCAN", "program": "dft", "energy_above_hull_meV_per_atom": 15, "magnetic_order": "none"}, "notes_on_the_results": {"notes": ["The conductivity would be 3% higher without four-phonon scattering, and unchanged in the relaxation-time approximation.", "Our own correction for the longest sound waves, which phono3py's mesh samples poorly, gives 16% of the conductivity.", "The grains' walls are taken to scatter every phonon. The conductivity in grains includes 0.18 W/(m K) of tunnelling, which was calculated again with the walls' scattering added to the modes' widths. The values by axis within one grain include tunnelling.", "By the fitted force constants, the lowest optical mode at Γ is 82 cm⁻¹, moving the atoms mostly along a, with 61% of its kinetic energy on La, 29% on Ta and 10% on N (10% on N3); and the lowest mode of the waves that double the cell, at q = (1/2, 1/2, 0), is 52 cm⁻¹, with 54% of its kinetic energy on La, 30% on Ta and 11% on N. A mode can be low because its atoms are heavy, so these shares needn't show which atom is held most loosely.", "A separate calculation of its harmonic spectrum, by frozen waves, found no imaginary mode at its own wavevectors."]}, "run_times": {"this_property": ["Drawing of randomly displaced supercells: 2 s on 4 vCPUs (AMD EPYC).", "r²SCAN single point, 66 runs: from 7 s (64 atoms, 6 k-points) to 21 s (80 atoms, 2×2×2 k-mesh) on 16 vCPUs (AMD EPYC), summing to 14 min.", "r²SCAN single point, 24 runs: from 12 s (48 atoms, 4 k-points) to 27 s (64 atoms, 4 k-points) on 4 vCPUs (AMD EPYC), summing to 8.5 min.", "r²SCAN DFPT permittivity and Born charges with their ground state (16 atoms, 36 k-points, further k-points of its own for the field's response): 19 s on 16 vCPUs (AMD EPYC).", "phono3py and FourPhonon, phonon Boltzmann transport with three-phonon scattering and randomly sampled four-phonon processes, after a fit of force constants to given forces (16 atoms, 441 three-phonon q-points): 3.0 min on 16 vCPUs (AMD EPYC).", "Together these used 5.1 vCPU-hours."]}}